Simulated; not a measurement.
{"formula": "La2VN2", "space_group": "C2/m", "property": "Bader charges", "method": {"name": "r²SCAN, with Bader's analysis of the density", "program": "our DFT code", "known_error": "In our tests on over 100 crystals, our DFT code's and VASP's mean charges of an element differed by 0.01 e in the median, and by about 0.3 e at most, in perchlorates, where our DFT code's match a calculation with all the electrons."}, "notes": ["Sites are numbered by element in the order of the structure's list, and are given only where an element's atoms differ by 0.05 e or more.", "A Bader charge is not an oxidation state: in a salt it's usually smaller, and in an alloy it also counts how the atoms share the space.", "Our own script averages the atoms' charges, and gives any maximum of the density on a bond between two like atoms of a non-metal or metalloid to those atoms.", "Electrons between the atoms, as in an electride, count as an atom's unless the density has a maximum there."], "caution": "The crystal's structure or ground state is in some doubt; see the notes after the results.", "structure": {"cell": {"a": 11.24, "b": 5.416, "c": 6.717, "beta": 120.24}, "sites": [["La", "4i", 0.0395, 0, 0.2928], ["La", "4i", 0.3191, 0, 0.8707], ["V", "4i", 0.3647, 0, 0.3726], ["N", "4i", 0.1879, 0, 0.1112], ["N", "4i", 0.4963, 0, 0.7075]], "relaxed_in": "r²SCAN", "starting_structure": "a calculated one from the Alexandria database"}, "values": {"mean_charges_e": {"La": 1.35, "V": 0.76, "N": -1.73}, "charges_of_unlike_sites_e": {"La1": 1.28, "La2": 1.43}, "mean_basin_volumes_Å3": {"La": 22.1, "V": 15.8, "N": 14.2}}, "ground_state": {"method": "r²SCAN", "program": "our DFT code", "energy_above_hull_meV_per_atom": 55, "magnetic_order": "antiferromagnetic", "kind_of_order_is_decided_in_this_method": false}, "notes_on_the_results": {"notes": ["The remaining notes are on the crystal's structure and ground state.", "The magnetic order is undecided, since the lowest states are too close to rank with confidence. DFT often gives a metal weak moments that the real one lacks, so this one's may not be real."]}, "run_times": {"this_property": ["Our DFT code, r²SCAN single point with Bader charges (20 atoms, 288 k-points, spin-polarised): 78 s on 16 vCPUs (AMD EPYC)."]}}